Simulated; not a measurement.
{"formula": "Pd13Ge2", "space_group": "P-1", "property": "surface energy and work function", "of": {"face": "(1 1 -2)", "termination": "Pd13Ge2, with Pd13Ge2 at 2.26 Å beneath it as cut"}, "method": {"name": "r²SCAN on a slab", "program": "dft", "known_error": "In our r²SCAN tests, work functions were 0.2 eV too low on average and up to 0.7 (37 faces of 16 crystals), and five elements' mean surface energies within 21% of measurement; compounds' are untested."}, "notes": ["The surface stress is rough: in our test on one face of a metal, it went from 0.8 to 1.9 N/m with the mesh and the thickness.", "The cut breaks 36.4 Pd–Pd (2.67 to 3.09 Å) and 8.1 Pd–Ge (2.50 to 2.86 Å) bonds per nm², for the two new faces together.", "The slab is bare and stoichiometric. A learned potential (PET-OMat) chose its cut and starting positions, from which r²SCAN relaxed it. A reconstruction may have been missed, and no other thickness was tried."], "values": {"surface_energy_J_per_m2": 1.37, "work_function_eV": 5.03, "tensile_surface_stress_averaged_over_directions_N_per_m": 2.2, "outer_atoms_move_out_from_slab_middle_A": {"Pd": {"least": -0.23, "greatest": 0.12}, "Ge": -0.13}}, "structure": {"cell": {"a": 5.027, "b": 6.525, "c": 7.48, "alpha": 69.4, "beta": 78.65, "gamma": 80.85}, "sites": [["Pd", "1a", 0, 0, 0], ["Pd", "2i", 0.054, 0.4179, 0.7069], ["Pd", "2i", 0.2144, 0.1801, 0.2214], ["Pd", "2i", 0.252, 0.5949, 0.9465], ["Pd", "2i", 0.2759, 0.0005, 0.6457], ["Pd", "2i", 0.4432, 0.3889, 0.3932], ["Pd", "2i", 0.4797, 0.8021, 0.1409], ["Ge", "2i", 0.1614, 0.7846, 0.4466]], "relaxed_in": "r²SCAN", "starting_structure": "a calculated one from the Alexandria database", "slab": {"atoms": 75, "thickness_A": 11.3, "surface_cell": {"a": 7.58, "b": 13.54, "gamma": 74.7}}}, "ground_state": {"method": "r²SCAN", "program": "dft", "energy_above_hull_meV_per_atom": 32, "magnetic_order": "none"}, "run_times": {"this_property": ["The learned potential PET-OMat, first guess at the structure, which DFT may not use (15 atoms): 12 s on 4 vCPUs (AMD EPYC).", "The learned potential PET-OMat, screening and relaxations of candidate slabs, 4 runs (at most 112 atoms): from 34 s (1 face) to 5.0 min (19 faces) on 16 vCPUs (AMD EPYC), summing to 7.7 min.", "r²SCAN relaxation in a fixed cell, 3 runs (75 atoms, cell with vacuum, 5 steps): from 2.6 min to 3.7 min (both of those: 15 k-points) on 16 vCPUs (AMD EPYC), summing to 9.4 min.", "r²SCAN single point, 3 runs: from 44 s (15 atoms, 1,050 k-points) to 3.2 min (75 atoms, 33 k-points, cell with vacuum) on 16 vCPUs (AMD EPYC), summing to 6.9 min.", "r²SCAN single point, 2 runs (15 atoms): 2.3 min (990 k-points) and 4.3 min (928 k-points) on 4 vCPUs (Intel Xeon 6975P-C).", "r²SCAN single point (75 atoms, 35 k-points, cell with vacuum): 7 s on one H100 GPU.", "Together these used 6.9 vCPU-hours and 7 s of an H100.", "These runs were for 3 cuts of its faces together."]}}